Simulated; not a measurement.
{"formula": "Bi16O25", "space_group": "I-42m", "property": "band gap and magnetic moments under pressure", "method": {"name": "r²SCAN, from cells of slightly less and more volume with the shape and atoms relaxed, at 0 K", "program": "dft", "known_error": "In our tests of r²SCAN on nine mostly stiff crystals without moments, the gap's dE/d ln V was on average 1.0 eV from the measured one and its dE/dP 7 meV per GPa, though a soft crystal's error per GPa can be many times that, and those tests say nothing of a magnet's slopes."}, "notes": ["The slopes leave out spin–orbit coupling, which can change them.", "The remaining notes are on the crystal's structure and ground state.", "Where the moments lie on non-metals, the gap in r²SCAN can be far narrower than a hybrid functional's.", "r²SCAN can choose the wrong magnetic order, or give one to a crystal that really has none."], "caution": "Some of these results are doubtful; see the notes after them.", "values": {"gap_slope_with_pressure_meV_per_GPa": 19.5, "gap_slope_with_log_volume_eV": -0.94, "least_direct_gap_slope_with_log_volume_eV": null, "log_moment_slope_with_log_volume": 0.17, "hydrostatic_bulk_modulus_GPa": 48.4}, "structure": {"cell": {"a": 11.036, "c": 11.213}, "sites": [["Bi", "8i", 0.124, 0.124, 0.3741], ["Bi", "8i", 0.1313, 0.1313, 0.8849], ["Bi", "16j", 0.1287, 0.371, 0.6296], ["O", "2a", 0, 0, 0], ["O", "8f", 0.2968, 0, 0], ["O", "8g", 0.3009, 0, 0.5], ["O", "8i", 0.2444, 0.2444, 0.2941], ["O", "8i", 0.2465, 0.2465, 0.5483], ["O", "16j", 0.0017, 0.1992, 0.7547]], "relaxed_in": "r²SCAN", "starting_structure": "a calculated one from the Materials Project"}, "ground_state": {"method": "r²SCAN", "program": "dft", "energy_above_hull_meV_per_atom": 45, "band_gap_eV": 0.22, "band_gap_with_spin_orbit_eV": 0.22, "magnetic_order": "ferromagnetic"}, "notes_on_the_results": {"notes": ["With 1% less and more volume (steps of 0.01 in ln V), and the shape and atoms relaxed, in the same magnetic order, the pressure changes by +0.51 and −0.46 GPa, which is a bulk modulus of 48.4 GPa. Each 1% of volume changes a by 0.28% and c by 0.45%.", "The r²SCAN gap changes by +9 meV when squeezed and by −9 meV when stretched, so dE/d ln V is −0.94 eV and dE/dP is 19.5 meV per GPa.", "The least direct gap is given no slope, since the cell folds the bands of a smaller one.", "The integral of the spin density's size, which is 0.06 μB per atom, changes by −0.17% when squeezed and by +0.17% when stretched, so d ln m/d ln V is 0.17. The net moment doesn't change.", "Its elastic constants didn't settle whether the structure is mechanically stable, and these results are for it with its symmetry kept.", "A slope of under 1 eV in the volume is within the method's error, so even its sign is unsure.", "The remaining notes are on the crystal's structure and ground state.", "The ground state's band edges weren't searched for again with spin–orbit coupling, so its gap with that may be too wide."]}, "run_times": {"this_property": ["r²SCAN relaxation in a fixed cell, 5 runs (41 atoms, 4×4×4 k-mesh, spin-polarised): from 43 s (1 step) to 2.5 min (6 steps) on 16 vCPUs (AMD EPYC), summing to 7.9 min.", "r²SCAN single point with band energies, 3 runs (41 atoms, 4×4×4 k-mesh, spin-polarised): from 71 s (bands at 38 k-points) to 77 s (bands at 37 k-points) on 16 vCPUs (AMD EPYC), summing to 3.7 min.", "Together these used 3.1 vCPU-hours."]}}